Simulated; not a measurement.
{"formula": "Zr5Sn2C3", "space_group": "R-3m", "property": "surface energy and work function", "of": {"face": "(0 1 -1 2)", "termination": "Sn, with Zr at 0.70 Å, Zr at 1.24 Å, C at 1.54 Å and ZrC at 2.35 Å beneath it as cut"}, "method": {"name": "r²SCAN on a slab", "program": "dft", "known_error": "In our r²SCAN tests, work functions were 0.2 eV too low on average and up to 0.7 (37 faces of 16 crystals), and five elements' mean surface energies within 21% of measurement; compounds' are untested."}, "notes": ["The surface stress is rough: in our test on one face of a metal, it went from 0.8 to 1.9 N/m with the mesh and the thickness.", "The cut isn't flat, but goes round some atoms.", "The cut breaks 27.2 Zr–Zr (3.15 to 3.38 Å), 10.2 Zr–C (2.27 to 2.40 Å), 6.8 Sn–Sn (3.38 Å) and 6.8 Zr–Sn (3.10 to 3.11 Å) bonds per nm², for the two new faces together.", "The slab is bare and stoichiometric. A learned potential (PET-OMat) chose its cut and starting positions, from which r²SCAN relaxed it. A reconstruction may have been missed, and no other thickness was tried.", "The values leave out spin–orbit coupling."], "structure": {"cell": {"a": 3.376, "c": 51.924}, "sites": [["Zr", "3a", 0, 0, 0], ["Zr", "6c", 0, 0, 0.1905], ["Zr", "6c", 0, 0, 0.2838], ["Sn", "6c", 0, 0, 0.0961], ["C", "3b", 0, 0, 0.5], ["C", "6c", 0, 0, 0.3603]], "relaxed_in": "r²SCAN", "starting_structure": "a calculated one, made by putting other elements into a structure from the Materials Project or the Crystallography Open Database and relaxing it with the learned potential PET-OMat", "slab": {"atoms": 40, "thickness_A": 11.6, "surface_cell": {"a": 3.38, "b": 17.42, "gamma": 90.0}}}, "values": {"surface_energy_J_per_m2": 1.69, "work_function_eV": 3.68, "tensile_surface_stress_averaged_over_directions_N_per_m": 1.6, "outer_atoms_move_out_from_slab_middle_A": {"Sn": 0.02}}, "ground_state": {"method": "r²SCAN", "program": "dft", "energy_above_hull_meV_per_atom": 0, "magnetic_order": "none"}, "run_times": {"this_property": ["The learned potential PET-OMat, first guess at the structure, which DFT may not use (10 atoms): 7 s on 4 vCPUs (Intel Xeon).", "The learned potential PET-OMat, screening and relaxations of candidate slabs, 3 runs (at most 112 atoms): from 51 s (1 face) to 4.8 min (14 faces) on 16 vCPUs, summing to 6.5 min.", "r²SCAN relaxation in a fixed cell, 2 runs (10 atoms, 121 k-points, cell with vacuum, 4 steps): 14 to 20 s each on 4 vCPUs (Intel Xeon 6975P-C).", "r²SCAN relaxation in a fixed cell (40 atoms, 33 k-points, cell with vacuum, 6 steps): 41 s on 16 vCPUs (AMD EPYC).", "r²SCAN single point, 6 runs: from 15 s (10 atoms, 256 k-points, cell with vacuum) to 4.0 min (40 atoms, 64 k-points, cell with vacuum) on 4 vCPUs, summing to 11 min.", "r²SCAN relaxation in a fixed cell (40 atoms, 33 k-points, cell with vacuum, 5 steps): 1.7 min on 16 vCPUs (AMD EPYC).", "r²SCAN single point (40 atoms, 64 k-points, cell with vacuum): 1.9 min on 16 vCPUs (AMD EPYC).", "Together these used 3.7 vCPU-hours.", "These runs were for 4 cuts of its faces together."]}}